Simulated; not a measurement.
{"formula": "CuMg2O3", "space_group": "Immm", "property": "altermagnetism and spin splitting", "method": {"name": "r²SCAN+U (U = 3 eV on Cu)", "program": "dft", "known_error": "Its classing of a given order agreed with a second analysis for all 137 antiferromagnets in our tests, so it is as sure as the calculated order and structure."}, "notes": ["The remaining notes are on the crystal's structure and ground state.", "In our tests on ten oxides and oxychlorides of divalent Cu, the gap in r²SCAN with a U missed measured ones by 0.4 eV on average, and was from 1.0 too narrow to 0.4 too wide.", "r²SCAN+U can choose the wrong magnetic order, or give one to a crystal that really has none."], "structure": {"cell": {"a": 3.038, "b": 4.06, "c": 9.089}, "sites": [["Cu", "2a", 0, 0, 0], ["Mg", "4i", 0, 0, 0.3325], ["O", "2d", 0.5, 0, 0.5], ["O", "4j", 0.5, 0, 0.1726]], "relaxed_in": "r²SCAN+U (U = 3 eV on Cu)", "starting_structure": "a calculated one from the Open Quantum Materials Database"}, "values": {"is_altermagnet": false, "largest_spin_moment_within_a_sphere_μB": 0.68}, "ground_state": {"method": "r²SCAN+U", "program": "dft", "energy_above_hull_meV_per_atom": 66, "magnetic_order": "antiferromagnetic"}, "notes_on_the_results": {"notes": ["In the calculated order, spins are parallel out to 3.04 Å, and opposed in all of the Cu–Cu pairs at 4.06 Å and in all at 5.07 Å. The real crystal's pattern can be another.", "It isn't an altermagnet, since a translation takes one spin's atoms to the other's, which makes the two spins' bands the same at every k-point. None of the orders that were searched is one."]}}